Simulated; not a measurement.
{"series": "A molecule breaks one of a surface atom's bonds (the etchant: H₂O; the proton's relay: H₂O; the atom's end groups: F; the atom's bonds to the solid: 3; the kind of bond: one to the solid)", "what_changes": "the surface and its site", "about": "These values are gathered from the members' own records, and the series may have further members that aren't given here. A pair of members is compared in the methods that have both. The methods disagree on it if two put it in opposite orders, each by more than any stated margin, and it's otherwise too close to tell if one is within that margin. Signs are counted likewise. A percentage is null where the mean size is within the margin. Agreement between methods doesn't show that they're right.", "quantities": [{"quantity": "the barrier from the lowest earlier minimum on the surface to the saddle, in eV", "methods_and_checks": ["Plane-wave PAW DFT on slabs in VASP 6.6.1, with no zero-point terms. A learned potential proposed the structures, r²SCAN+rVV10 converged them, and any other method is a single point on those. Where 17 saddles from the same search were set against experiments, mostly for small molecules on silicon and metals, r²SCAN+rVV10's energy from the gas was off by 0.38 eV on average (70% of their mean size), and too low in 16. Against seven measured activation energies of eliminations from silanes, halodisilanes and germanes in the gas, r²SCAN+rVV10 with zero-point terms was off by 0.18 eV on average (8%), and missed our mark on the changes between like reactions (0.28 eV off, or about 100% of their mean size). On those molecules ωB97M-V (7%) and CCSD(T) (5%) met our marks. The highest step of one atom's removal didn't predict the measured activation energies of eight whole etches of Si and SiO₂, and missed our mark. Three of those, all by halogens or their atoms, had a stage for which no path to a stable product was found, and the other five were off by 0.8 eV on average (about 80%). These checks, and any counts of repeated searches, are from calculations in our DFT code, another code. The quickest 26 of 28 steps that were searched afresh in both codes had the same sort of outcome, though in one a search found only a part of the path. Their r²SCAN+rVV10 barriers and other energies differed by a mean 0.018 eV (under 2%), and by at most 0.05 eV but for two reaction energies (0.13 and 0.28 eV), whose searches probably found different products. The other 2 weren't compared. RPBE has no dispersion term, so can put a state that dispersion binds, as it does a large adsorbed molecule, far too high. The methods' agreement is therefore also counted without it. A value “on a cluster” is a hybrid's on the slab, corrected to the named method on a cluster that is cut from it, and so isn't independent of that hybrid's."], "members": [{"member": "amorphous SiO₂ with 4.1 OH per nm²; site 1; (*O)₃SiF; bond to *O (a back bond)", "note": "Its own record lists a doubt. It counts from a form of the surface 0.20 eV below the prepared one.", "r²SCAN+rVV10": 0.85, "CCSD(T) on a cluster": 1.1, "HSE06-D3(BJ)": 0.9, "rev-vdW-DF2": 0.77, "RPBE": 0.9, "ωB97M-V on a cluster": 0.95}, {"member": "α-cristobalite SiO₂(101) with 4.9 single silanols per nm²; site 1; (*O)₃SiF; bond to *O (a back bond)", "r²SCAN+rVV10": 1.35, "CCSD(T) on a cluster": 1.6, "HSE06-D3(BJ)": 1.46, "rev-vdW-DF2": 1.34, "RPBE": 1.72, "ωB97M-V on a cluster": 1.48}], "agreement": {"margin": 0.03, "all methods but CCSD(T) on a cluster and RPBE and ωB97M-V on a cluster": {"on_each_member's_sign": {"agree": 2, "disagree": 0}, "on_each_pair's_order": {"agree": 1, "disagree": 0}}, "all methods": {"on_each_member's_sign": {"agree": 2, "disagree": 0}, "on_each_pair's_order": {"agree": 1, "disagree": 0}}, "HSE06-D3(BJ) against r²SCAN+rVV10": {"on_each_member's_sign": {"agree": 2, "disagree": 0}, "on_each_pair's_order": {"agree": 1, "disagree": 0}, "mean_difference": 0.08, "mean_absolute_difference_as_percent_of_the_mean_size": 7.3, "mean_absolute_difference_in_changes_between_members_as_percent_of_their_mean_size": 12.0}, "rev-vdW-DF2 against r²SCAN+rVV10": {"on_each_member's_sign": {"agree": 2, "disagree": 0}, "on_each_pair's_order": {"agree": 1, "disagree": 0}, "mean_difference": -0.045, "mean_absolute_difference_as_percent_of_the_mean_size": 4.1, "mean_absolute_difference_in_changes_between_members_as_percent_of_their_mean_size": 14.0}, "CCSD(T) on a cluster against r²SCAN+rVV10": {"on_each_member's_sign": {"agree": 2, "disagree": 0}, "on_each_pair's_order": {"agree": 1, "disagree": 0}, "mean_difference": 0.25, "mean_absolute_difference_as_percent_of_the_mean_size": 22.7, "mean_absolute_difference_in_changes_between_members_as_percent_of_their_mean_size": 0.0}, "RPBE against r²SCAN+rVV10": {"on_each_member's_sign": {"agree": 2, "disagree": 0}, "on_each_pair's_order": {"agree": 1, "disagree": 0}, "mean_difference": 0.21, "mean_absolute_difference_as_percent_of_the_mean_size": 19.1, "mean_absolute_difference_in_changes_between_members_as_percent_of_their_mean_size": 64.0}, "ωB97M-V on a cluster against r²SCAN+rVV10": {"on_each_member's_sign": {"agree": 2, "disagree": 0}, "on_each_pair's_order": {"agree": 1, "disagree": 0}, "mean_difference": 0.115, "mean_absolute_difference_as_percent_of_the_mean_size": 10.5, "mean_absolute_difference_in_changes_between_members_as_percent_of_their_mean_size": 6.0}}}, {"quantity": "the largest rise on the whole way from the reactants to the products, any desorption included, in eV", "methods_and_checks": ["Plane-wave PAW DFT on slabs in VASP 6.6.1, with no zero-point terms. A learned potential proposed the structures, r²SCAN+rVV10 converged them, and any other method is a single point on those. Where 17 saddles from the same search were set against experiments, mostly for small molecules on silicon and metals, r²SCAN+rVV10's energy from the gas was off by 0.38 eV on average (70% of their mean size), and too low in 16. Against seven measured activation energies of eliminations from silanes, halodisilanes and germanes in the gas, r²SCAN+rVV10 with zero-point terms was off by 0.18 eV on average (8%), and missed our mark on the changes between like reactions (0.28 eV off, or about 100% of their mean size). On those molecules ωB97M-V (7%) and CCSD(T) (5%) met our marks. The highest step of one atom's removal didn't predict the measured activation energies of eight whole etches of Si and SiO₂, and missed our mark. Three of those, all by halogens or their atoms, had a stage for which no path to a stable product was found, and the other five were off by 0.8 eV on average (about 80%). These checks, and any counts of repeated searches, are from calculations in our DFT code, another code. The quickest 26 of 28 steps that were searched afresh in both codes had the same sort of outcome, though in one a search found only a part of the path. Their r²SCAN+rVV10 barriers and other energies differed by a mean 0.018 eV (under 2%), and by at most 0.05 eV but for two reaction energies (0.13 and 0.28 eV), whose searches probably found different products. The other 2 weren't compared. RPBE has no dispersion term, so can put a state that dispersion binds, as it does a large adsorbed molecule, far too high. The methods' agreement is therefore also counted without it. A value “on a cluster” is a hybrid's on the slab, corrected to the named method on a cluster that is cut from it, and so isn't independent of that hybrid's."], "members": [{"member": "amorphous SiO₂ with 4.1 OH per nm²; site 1; (*O)₃SiF; bond to *O (a back bond)", "note": "Its own record lists a doubt. It counts from a form of the surface 0.20 eV below the prepared one.", "r²SCAN+rVV10": 0.85, "CCSD(T) on a cluster": 1.1, "HSE06-D3(BJ)": 0.9, "rev-vdW-DF2": 0.77, "RPBE": 0.9, "ωB97M-V on a cluster": 0.95}, {"member": "α-cristobalite SiO₂(101) with 4.9 single silanols per nm²; site 1; (*O)₃SiF; bond to *O (a back bond)", "note": "It includes the relay's own desorption. In r²SCAN+rVV10 its surface after the step lies 0.44 eV above the lowest product found, so a better way to the gas may need up to that much less.", "r²SCAN+rVV10": 1.49, "CCSD(T) on a cluster": 1.6, "HSE06-D3(BJ)": 1.49, "rev-vdW-DF2": 1.51, "RPBE": 1.72, "ωB97M-V on a cluster": 1.5}], "agreement": {"margin": 0.03, "all methods but CCSD(T) on a cluster and RPBE and ωB97M-V on a cluster": {"on_each_member's_sign": {"agree": 2, "disagree": 0}, "on_each_pair's_order": {"agree": 1, "disagree": 0}}, "all methods": {"on_each_member's_sign": {"agree": 2, "disagree": 0}, "on_each_pair's_order": {"agree": 1, "disagree": 0}}, "HSE06-D3(BJ) against r²SCAN+rVV10": {"on_each_member's_sign": {"agree": 2, "disagree": 0}, "on_each_pair's_order": {"agree": 1, "disagree": 0}, "mean_difference": 0.025, "mean_absolute_difference_as_percent_of_the_mean_size": 2.1, "mean_absolute_difference_in_changes_between_members_as_percent_of_their_mean_size": 7.8}, "rev-vdW-DF2 against r²SCAN+rVV10": {"on_each_member's_sign": {"agree": 2, "disagree": 0}, "on_each_pair's_order": {"agree": 1, "disagree": 0}, "mean_difference": -0.03, "mean_absolute_difference_as_percent_of_the_mean_size": 4.3, "mean_absolute_difference_in_changes_between_members_as_percent_of_their_mean_size": 15.6}, "CCSD(T) on a cluster against r²SCAN+rVV10": {"on_each_member's_sign": {"agree": 2, "disagree": 0}, "on_each_pair's_order": {"agree": 1, "disagree": 0}, "mean_difference": 0.18, "mean_absolute_difference_as_percent_of_the_mean_size": 15.4, "mean_absolute_difference_in_changes_between_members_as_percent_of_their_mean_size": 21.9}, "RPBE against r²SCAN+rVV10": {"on_each_member's_sign": {"agree": 2, "disagree": 0}, "on_each_pair's_order": {"agree": 1, "disagree": 0}, "mean_difference": 0.14, "mean_absolute_difference_as_percent_of_the_mean_size": 12.0, "mean_absolute_difference_in_changes_between_members_as_percent_of_their_mean_size": 28.1}, "ωB97M-V on a cluster against r²SCAN+rVV10": {"on_each_member's_sign": {"agree": 2, "disagree": 0}, "on_each_pair's_order": {"agree": 1, "disagree": 0}, "mean_difference": 0.055, "mean_absolute_difference_as_percent_of_the_mean_size": 4.7, "mean_absolute_difference_in_changes_between_members_as_percent_of_their_mean_size": 14.1}}}, {"quantity": "the saddle's energy from the gas, in eV", "methods_and_checks": ["Plane-wave PAW DFT on slabs in VASP 6.6.1, with no zero-point terms. A learned potential proposed the structures, r²SCAN+rVV10 converged them, and any other method is a single point on those. Where 17 saddles from the same search were set against experiments, mostly for small molecules on silicon and metals, r²SCAN+rVV10's energy from the gas was off by 0.38 eV on average (70% of their mean size), and too low in 16. Against seven measured activation energies of eliminations from silanes, halodisilanes and germanes in the gas, r²SCAN+rVV10 with zero-point terms was off by 0.18 eV on average (8%), and missed our mark on the changes between like reactions (0.28 eV off, or about 100% of their mean size). On those molecules ωB97M-V (7%) and CCSD(T) (5%) met our marks. The highest step of one atom's removal didn't predict the measured activation energies of eight whole etches of Si and SiO₂, and missed our mark. Three of those, all by halogens or their atoms, had a stage for which no path to a stable product was found, and the other five were off by 0.8 eV on average (about 80%). These checks, and any counts of repeated searches, are from calculations in our DFT code, another code. The quickest 26 of 28 steps that were searched afresh in both codes had the same sort of outcome, though in one a search found only a part of the path. Their r²SCAN+rVV10 barriers and other energies differed by a mean 0.018 eV (under 2%), and by at most 0.05 eV but for two reaction energies (0.13 and 0.28 eV), whose searches probably found different products. The other 2 weren't compared. RPBE has no dispersion term, so can put a state that dispersion binds, as it does a large adsorbed molecule, far too high. The methods' agreement is therefore also counted without it. A value “on a cluster” is a hybrid's on the slab, corrected to the named method on a cluster that is cut from it, and so isn't independent of that hybrid's."], "members": [{"member": "amorphous SiO₂ with 4.1 OH per nm²; site 1; (*O)₃SiF; bond to *O (a back bond)", "note": "Its own record lists a doubt. It counts from a form of the surface 0.20 eV below the prepared one.", "r²SCAN+rVV10": -0.42, "CCSD(T) on a cluster": -0.01, "HSE06-D3(BJ)": -0.25, "rev-vdW-DF2": -0.4, "RPBE": 0.45, "ωB97M-V on a cluster": -0.18}, {"member": "α-cristobalite SiO₂(101) with 4.9 single silanols per nm²; site 1; (*O)₃SiF; bond to *O (a back bond)", "r²SCAN+rVV10": 0.1, "CCSD(T) on a cluster": 0.51, "HSE06-D3(BJ)": 0.34, "rev-vdW-DF2": 0.2, "RPBE": 1.28, "ωB97M-V on a cluster": 0.35}], "agreement": {"margin": 0.03, "all methods but CCSD(T) on a cluster and RPBE and ωB97M-V on a cluster": {"on_each_member's_sign": {"agree": 2, "disagree": 0}, "on_each_pair's_order": {"agree": 1, "disagree": 0}}, "all methods": {"on_each_member's_sign": {"agree": 1, "disagree": 1}, "on_each_pair's_order": {"agree": 1, "disagree": 0}}, "HSE06-D3(BJ) against r²SCAN+rVV10": {"on_each_member's_sign": {"agree": 2, "disagree": 0}, "on_each_pair's_order": {"agree": 1, "disagree": 0}, "mean_difference": 0.205, "mean_absolute_difference_as_percent_of_the_mean_size": 78.8, "mean_absolute_difference_in_changes_between_members_as_percent_of_their_mean_size": 13.5}, "rev-vdW-DF2 against r²SCAN+rVV10": {"on_each_member's_sign": {"agree": 2, "disagree": 0}, "on_each_pair's_order": {"agree": 1, "disagree": 0}, "mean_difference": 0.06, "mean_absolute_difference_as_percent_of_the_mean_size": 23.1, "mean_absolute_difference_in_changes_between_members_as_percent_of_their_mean_size": 15.4}, "CCSD(T) on a cluster against r²SCAN+rVV10": {"on_each_member's_sign": {"agree": 1, "disagree": 0, "too_close_to_tell": 1}, "on_each_pair's_order": {"agree": 1, "disagree": 0}, "mean_difference": 0.41, "mean_absolute_difference_as_percent_of_the_mean_size": 157.7, "mean_absolute_difference_in_changes_between_members_as_percent_of_their_mean_size": 0.0}, "RPBE against r²SCAN+rVV10": {"on_each_member's_sign": {"agree": 1, "disagree": 1}, "on_each_pair's_order": {"agree": 1, "disagree": 0}, "mean_difference": 1.02, "mean_absolute_difference_as_percent_of_the_mean_size": 394.2, "mean_absolute_difference_in_changes_between_members_as_percent_of_their_mean_size": 59.6}, "ωB97M-V on a cluster against r²SCAN+rVV10": {"on_each_member's_sign": {"agree": 2, "disagree": 0}, "on_each_pair's_order": {"agree": 1, "disagree": 0}, "mean_difference": 0.245, "mean_absolute_difference_as_percent_of_the_mean_size": 94.2, "mean_absolute_difference_in_changes_between_members_as_percent_of_their_mean_size": 1.9}}}, {"quantity": "the adsorption energy, in eV", "methods_and_checks": ["Plane-wave PAW DFT on slabs in VASP 6.6.1, with no zero-point terms. A learned potential proposed the structures, r²SCAN+rVV10 converged them, and any other method is a single point on those. Where 17 saddles from the same search were set against experiments, mostly for small molecules on silicon and metals, r²SCAN+rVV10's energy from the gas was off by 0.38 eV on average (70% of their mean size), and too low in 16. Against seven measured activation energies of eliminations from silanes, halodisilanes and germanes in the gas, r²SCAN+rVV10 with zero-point terms was off by 0.18 eV on average (8%), and missed our mark on the changes between like reactions (0.28 eV off, or about 100% of their mean size). On those molecules ωB97M-V (7%) and CCSD(T) (5%) met our marks. The highest step of one atom's removal didn't predict the measured activation energies of eight whole etches of Si and SiO₂, and missed our mark. Three of those, all by halogens or their atoms, had a stage for which no path to a stable product was found, and the other five were off by 0.8 eV on average (about 80%). These checks, and any counts of repeated searches, are from calculations in our DFT code, another code. The quickest 26 of 28 steps that were searched afresh in both codes had the same sort of outcome, though in one a search found only a part of the path. Their r²SCAN+rVV10 barriers and other energies differed by a mean 0.018 eV (under 2%), and by at most 0.05 eV but for two reaction energies (0.13 and 0.28 eV), whose searches probably found different products. The other 2 weren't compared. RPBE has no dispersion term, so can put a state that dispersion binds, as it does a large adsorbed molecule, far too high. The methods' agreement is therefore also counted without it. A value “on a cluster” is a hybrid's on the slab, corrected to the named method on a cluster that is cut from it, and so isn't independent of that hybrid's."], "members": [{"member": "amorphous SiO₂ with 4.1 OH per nm²; site 1; (*O)₃SiF; bond to *O (a back bond)", "note": "Its own record lists a doubt. It counts from a form of the surface 0.20 eV below the prepared one.", "r²SCAN+rVV10": -1.27, "CCSD(T) on a cluster": -1.11, "HSE06-D3(BJ)": -1.15, "rev-vdW-DF2": -1.17, "RPBE": -0.44, "ωB97M-V on a cluster": -1.13}, {"member": "α-cristobalite SiO₂(101) with 4.9 single silanols per nm²; site 1; (*O)₃SiF; bond to *O (a back bond)", "r²SCAN+rVV10": -1.25, "CCSD(T) on a cluster": -1.09, "HSE06-D3(BJ)": -1.13, "rev-vdW-DF2": -1.13, "RPBE": -0.43, "ωB97M-V on a cluster": -1.13}], "agreement": {"margin": 0.03, "all methods but CCSD(T) on a cluster and RPBE and ωB97M-V on a cluster": {"on_each_member's_sign": {"agree": 2, "disagree": 0}, "on_each_pair's_order": {"agree": 0, "disagree": 0, "too_close_to_tell": 1}}, "all methods": {"on_each_member's_sign": {"agree": 2, "disagree": 0}, "on_each_pair's_order": {"agree": 0, "disagree": 0, "too_close_to_tell": 1}}, "HSE06-D3(BJ) against r²SCAN+rVV10": {"on_each_member's_sign": {"agree": 2, "disagree": 0}, "on_each_pair's_order": {"agree": 0, "disagree": 0, "too_close_to_tell": 1}, "mean_difference": 0.12, "mean_absolute_difference_as_percent_of_the_mean_size": 9.5, "mean_absolute_difference_in_changes_between_members_as_percent_of_their_mean_size": null}, "rev-vdW-DF2 against r²SCAN+rVV10": {"on_each_member's_sign": {"agree": 2, "disagree": 0}, "on_each_pair's_order": {"agree": 0, "disagree": 0, "too_close_to_tell": 1}, "mean_difference": 0.11, "mean_absolute_difference_as_percent_of_the_mean_size": 8.7, "mean_absolute_difference_in_changes_between_members_as_percent_of_their_mean_size": null}, "CCSD(T) on a cluster against r²SCAN+rVV10": {"on_each_member's_sign": {"agree": 2, "disagree": 0}, "on_each_pair's_order": {"agree": 0, "disagree": 0, "too_close_to_tell": 1}, "mean_difference": 0.16, "mean_absolute_difference_as_percent_of_the_mean_size": 12.7, "mean_absolute_difference_in_changes_between_members_as_percent_of_their_mean_size": null}, "RPBE against r²SCAN+rVV10": {"on_each_member's_sign": {"agree": 2, "disagree": 0}, "on_each_pair's_order": {"agree": 0, "disagree": 0, "too_close_to_tell": 1}, "mean_difference": 0.825, "mean_absolute_difference_as_percent_of_the_mean_size": 65.5, "mean_absolute_difference_in_changes_between_members_as_percent_of_their_mean_size": null}, "ωB97M-V on a cluster against r²SCAN+rVV10": {"on_each_member's_sign": {"agree": 2, "disagree": 0}, "on_each_pair's_order": {"agree": 0, "disagree": 0, "too_close_to_tell": 1}, "mean_difference": 0.13, "mean_absolute_difference_as_percent_of_the_mean_size": 10.3, "mean_absolute_difference_in_changes_between_members_as_percent_of_their_mean_size": null}}}, {"quantity": "the reaction energy, in eV", "methods_and_checks": ["Plane-wave PAW DFT on slabs in VASP 6.6.1, with no zero-point terms. A learned potential proposed the structures, r²SCAN+rVV10 converged them, and any other method is a single point on those. Where 17 saddles from the same search were set against experiments, mostly for small molecules on silicon and metals, r²SCAN+rVV10's energy from the gas was off by 0.38 eV on average (70% of their mean size), and too low in 16. Against seven measured activation energies of eliminations from silanes, halodisilanes and germanes in the gas, r²SCAN+rVV10 with zero-point terms was off by 0.18 eV on average (8%), and missed our mark on the changes between like reactions (0.28 eV off, or about 100% of their mean size). On those molecules ωB97M-V (7%) and CCSD(T) (5%) met our marks. The highest step of one atom's removal didn't predict the measured activation energies of eight whole etches of Si and SiO₂, and missed our mark. Three of those, all by halogens or their atoms, had a stage for which no path to a stable product was found, and the other five were off by 0.8 eV on average (about 80%). These checks, and any counts of repeated searches, are from calculations in our DFT code, another code. The quickest 26 of 28 steps that were searched afresh in both codes had the same sort of outcome, though in one a search found only a part of the path. Their r²SCAN+rVV10 barriers and other energies differed by a mean 0.018 eV (under 2%), and by at most 0.05 eV but for two reaction energies (0.13 and 0.28 eV), whose searches probably found different products. The other 2 weren't compared. RPBE has no dispersion term, so can put a state that dispersion binds, as it does a large adsorbed molecule, far too high. The methods' agreement is therefore also counted without it. A value “on a cluster” is a hybrid's on the slab, corrected to the named method on a cluster that is cut from it, and so isn't independent of that hybrid's."], "members": [{"member": "amorphous SiO₂ with 4.1 OH per nm²; site 1; (*O)₃SiF; bond to *O (a back bond)", "note": "Its own record lists a doubt. It counts from a form of the surface 0.20 eV below the prepared one.", "r²SCAN+rVV10": -1.34, "CCSD(T) on a cluster": -1.28, "HSE06-D3(BJ)": -1.34, "rev-vdW-DF2": -1.28, "RPBE": -1.06, "ωB97M-V on a cluster": -1.31}, {"member": "α-cristobalite SiO₂(101) with 4.9 single silanols per nm²; site 1; (*O)₃SiF; bond to *O (a back bond)", "note": "It's to the lowest product found, which is at another bond or site than the path. The path's own is +0.24 eV in r²SCAN+rVV10.", "r²SCAN+rVV10": -0.2, "HSE06-D3(BJ)": -0.07, "rev-vdW-DF2": -0.14, "RPBE": 0.29}], "agreement": {"margin": 0.03, "all methods but CCSD(T) on a cluster and RPBE and ωB97M-V on a cluster": {"on_each_member's_sign": {"agree": 2, "disagree": 0}, "on_each_pair's_order": {"agree": 1, "disagree": 0}}, "all methods": {"on_each_member's_sign": {"agree": 1, "disagree": 1}, "on_each_pair's_order": {"agree": 1, "disagree": 0}}, "HSE06-D3(BJ) against r²SCAN+rVV10": {"on_each_member's_sign": {"agree": 2, "disagree": 0}, "on_each_pair's_order": {"agree": 1, "disagree": 0}, "mean_difference": 0.065, "mean_absolute_difference_as_percent_of_the_mean_size": 8.4, "mean_absolute_difference_in_changes_between_members_as_percent_of_their_mean_size": 11.4}, "rev-vdW-DF2 against r²SCAN+rVV10": {"on_each_member's_sign": {"agree": 2, "disagree": 0}, "on_each_pair's_order": {"agree": 1, "disagree": 0}, "mean_difference": 0.06, "mean_absolute_difference_as_percent_of_the_mean_size": 7.8, "mean_absolute_difference_in_changes_between_members_as_percent_of_their_mean_size": 0.0}, "RPBE against r²SCAN+rVV10": {"on_each_member's_sign": {"agree": 1, "disagree": 1}, "on_each_pair's_order": {"agree": 1, "disagree": 0}, "mean_difference": 0.385, "mean_absolute_difference_as_percent_of_the_mean_size": 50.0, "mean_absolute_difference_in_changes_between_members_as_percent_of_their_mean_size": 18.4}}}]}